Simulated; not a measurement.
{"formula": "FeMo2Te4", "space_group": "P1", "property": "electric field gradients and quadrupole couplings", "method": {"name": "r²SCAN+rVV10", "program": "dft", "known_error": "In our tests on 74 crystals, none a known magnet or with a U, 83 quadrupole couplings lay typically 10% from the measured ones, but small ones can be far off, and in four salts with nearly degenerate d orbitals Fe's Mössbauer splittings were mostly 1.6 to 3 times too large."}, "notes": ["The gradients are for atoms at rest. Vzz is the tensor's principal value of largest size. A coupling is the size of eQVzz/h, for the isotope's tabulated quadrupole moment Q (Stone, IAEA, INDC(NDS)-0833, 2021). A site's number counts its element's sites in the structure's order.", "Spin–orbit coupling is left out, which can move the gradients at and beside Te. In our tests it moved some heavy elements' by next to nothing, and Bi's in Bi₂Se₃ by over half.", "The gradients are those of the magnetic state, whose order, uneven filling of the orbitals or slight distortion can give a site a gradient or an asymmetry that the structure's symmetry forbids. Where it makes a site's atoms differ, the largest is given. An NQR line leaves out the hyperfine field of that order, which would split it.", "The remaining notes are on the crystal's structure and ground state.", "r²SCAN+rVV10 can give a metal moments that are too large, or that the real one lacks, and can choose the wrong order.", "r²SCAN puts the magnetic metals Cr, Fe and Co too low in energy beside many of their compounds, so this crystal's energy above the hull may be too high."], "caution": "Some of these results are doubtful; see the notes after them.", "structure": {"cell": {"a": 6.984, "b": 7.107, "c": 7.089, "alpha": 93.43, "beta": 93.23, "gamma": 94.93}, "sites": [["Fe", "1a", 0, 0, 0], ["Fe", "1a", 0.1313, 0.6833, 0.1706], ["Mo", "1a", 0.0852, 0.4893, 0.8265], ["Mo", "1a", 0.2969, 0.8231, 0.8721], ["Mo", "1a", 0.7921, 0.6556, 0.9585], ["Mo", "1a", 0.9586, 0.786, 0.6615], ["Te", "1a", 0.1704, 0.1245, 0.695], ["Te", "1a", 0.2797, 0.6218, 0.5264], ["Te", "1a", 0.3224, 0.0192, 0.2081], ["Te", "1a", 0.4217, 0.5052, 0.0409], ["Te", "1a", 0.6677, 0.9757, 0.7956], ["Te", "1a", 0.7399, 0.4441, 0.6206], ["Te", "1a", 0.8269, 0.8594, 0.2918], ["Te", "1a", 0.9202, 0.3569, 0.1475]], "relaxed_in": "r²SCAN+rVV10", "starting_structure": "a guess, made by putting other elements into another crystal's structure, and relaxing or resizing it with learned potentials"}, "values": {"sites": {"Fe1": {"Vzz_1e21_V_per_m2": 5.31, "asymmetry": 0.86}, "Fe2": {"Vzz_1e21_V_per_m2": -5.31, "asymmetry": 0.9}, "Mo1": {"Vzz_1e21_V_per_m2": 5.03, "asymmetry": 0.95, "Vzz_axis": "at 49° to its shortest bond (to Mo)", "isotope": "95Mo", "quadrupole_coupling_size_MHz": 2.68, "highest_NQR_line_MHz": 0.714}, "Mo2": {"Vzz_1e21_V_per_m2": -7.62, "asymmetry": 0.57, "Vzz_axis": "at 38° to its shortest bond (to Te)", "isotope": "95Mo", "quadrupole_coupling_size_MHz": 4.05, "highest_NQR_line_MHz": 1.15}, "Mo3": {"Vzz_1e21_V_per_m2": -7.82, "asymmetry": 0.38, "Vzz_axis": "at 29° to its shortest bond (to Mo)", "isotope": "95Mo", "quadrupole_coupling_size_MHz": 4.16, "highest_NQR_line_MHz": 1.21}, "Mo4": {"Vzz_1e21_V_per_m2": 5.93, "asymmetry": 0.65, "Vzz_axis": "at 45° to its shortest bond (to Mo)", "isotope": "95Mo", "quadrupole_coupling_size_MHz": 3.16, "highest_NQR_line_MHz": 0.885}, "Te1": {"Vzz_1e21_V_per_m2": -18.7, "asymmetry": 0.95}, "Te2": {"Vzz_1e21_V_per_m2": 12.9, "asymmetry": 0.43}, "Te3": {"Vzz_1e21_V_per_m2": -21.5, "asymmetry": 0.07}, "Te4": {"Vzz_1e21_V_per_m2": 25.7, "asymmetry": 0.25}, "Te5": {"Vzz_1e21_V_per_m2": 19.9, "asymmetry": 0.34}, "Te6": {"Vzz_1e21_V_per_m2": 7.81, "asymmetry": 0.46}, "Te7": {"Vzz_1e21_V_per_m2": 19.8, "asymmetry": 0.9}, "Te8": {"Vzz_1e21_V_per_m2": 21.4, "asymmetry": 0.32}}}, "ground_state": {"method": "r²SCAN+rVV10", "program": "dft", "energy_above_hull_meV_per_atom": 64, "magnetic_order": "ferrimagnetic", "kind_of_order_is_decided_in_this_method": false}, "notes_on_the_results": {"notes": ["By Löwdin's projections, Mo2's d orbitals hold 5.40 electrons, and dxy + dx²−y² − (dxz + dyz)/2 − dz² is −0.19, with z along the axis of Vzz; Mo3's d orbitals hold 5.39 electrons, and dxy + dx²−y² − (dxz + dyz)/2 − dz² is −0.17, with z along the axis of Vzz; Mo4's d orbitals hold 5.38 electrons, and dxy + dx²−y² − (dxz + dyz)/2 − dz² is +0.14, with z along the axis of Vzz. These counts move charge from anions to cations, so they compare only between sites with like neighbours, and to about 0.03 electron. A positive imbalance makes Vzz more positive, but uneven p orbitals, which aren't counted, often outweigh it.", "At Fe1, Fe2, Te1, Te2, Te3, Te4, Te5, Te6, Te7 and Te8, a coarser mesh of k-points may change the gradient by up to a quarter, or by 0.04 × 10²¹ V/m² where it is small.", "Where the asymmetry is near 1, Vzz's sign and axis say little.", "The remaining notes are on the crystal's structure and ground state.", "The ground state's bands, in r²SCAN+rVV10, touch or overlap only slightly, and that functional can close a real gap.", "Spin–orbit coupling takes the ground state's density of states at the Fermi level from 0.15 to 0.26 per eV per atom."]}, "run_times": {"this_property": ["r²SCAN+rVV10 single point with electric field gradients, 2 runs (14 atoms, spin-polarised): 5.2 min (280 k-points) and 10 min (588 k-points) on 16 vCPUs (AMD EPYC).", "r²SCAN+rVV10 single point (14 atoms, 280 k-points, spin-polarised): 13 min on 16 vCPUs (AMD EPYC).", "Together these used 7.4 vCPU-hours."]}}